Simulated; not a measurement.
{"formula": "NpBrClF", "space_group": "R3m", "property": "relaxed structure and formation energy", "method": {"name": "r²SCAN+rVV10", "program": "dft", "known_error": "On compounds of Pa to Cm in our tests, with or without rVV10, it missed over 50 measured formation enthalpies by 0.07 to 0.08 eV per atom and 147 volumes by 2.2% on average."}, "notes": ["A learned potential took the relaxation's first steps, and DFT finished it. No distortion of lower symmetry was looked for, except any that an order of spins or orbitals brings, so the crystal may be unstable against one.", "The values with spin–orbit coupling rest on a further run, with no atom moved and the spins started along c. All the others leave it out. With Pa to Cm we haven't tested the coupling's effect on the formation energy against measurement, and it can differ much between functionals and between programs.", "The hull is built from a list of measured and predicted phases of these elements, in the same method. Most of those were relaxed by a learned potential and then loosely by DFT, which in a few left the potential's cell as it was.", "In our tests the cohesive energies of Th to Cm missed by up to 1 eV per atom.", "Our list of phases has no other structure of this formula, so none was compared.", "A partly filled 5f shell has several states in r²SCAN, and a calculation can end in one that is up to 0.1 eV per atom above the lowest, with another gap and another ranking of the magnetic orders.", "The moments on neptunium are the spins alone, without the orbital moment, which opposes the spin and is usually as large or larger. The real moments on neptunium, and their order, may be quite different, or they may vanish.", "Neptunium has no stable isotope, so this crystal is radioactive.", "With spin–orbit coupling a gap in r²SCAN+rVV10 is usually too narrow, so it needn't be nearer the real one than the gap without.", "r²SCAN+rVV10 can choose the wrong magnetic order, or give one to a crystal that really has none."], "caution": "Some of these results are doubtful; see the notes after them.", "structure": {"cell": {"a": 4.126, "c": 19.955}, "sites": [["Np", "3a", 0, 0, 0], ["Br", "3a", 0, 0, 0.4326], ["Cl", "3a", 0, 0, 0.2473], ["F", "3a", 0, 0, 0.668]], "relaxed_in": "r²SCAN+rVV10", "before_relaxation": {"source": "a calculated one from the Alexandria database", "space_group": "R3m", "cell": {"a": 4.143, "c": 21.768}, "sites": [["Np", "3a", 0, 0, 0], ["Br", "3a", 0, 0, 0.4247], ["Cl", "3a", 0, 0, 0.2539], ["F", "3a", 0, 0, 0.6678]]}}, "values": {"formation_energy_eV_per_atom": -2.886, "energy_above_hull_meV_per_atom": 17, "cohesive_energy_eV_per_atom": 5.04, "band_gap_eV": 1.91, "gap_is_direct": false, "least_direct_gap_eV": 1.95, "density_g_per_cm3": 6.29, "volume_Å3_per_atom": 24.52, "magnetic_order": "ferromagnetic", "kind_of_order_is_decided_in_this_method": false, "net_moment_μB_per_formula_unit": 4.0, "formation_energy_with_spin_orbit_eV_per_atom": -2.822, "band_gap_with_spin_orbit_eV": 1.73, "dimensions_of_bonding": 2, "is_polar": true, "nearest_neighbours_Å": {"Np–F": 2.38, "Np–Cl": 2.94, "Br–F": 3.08}, "neighbours": {"Np": "3 F at 2.38 Å, 3 Cl at 2.94 Å and 3 Br at 3.10 Å", "Br": "3 F at 3.08 Å and 3 Np at 3.10 Å", "Cl": "3 Np at 2.94 Å", "F": "3 Np at 2.38 Å"}, "lowest_mixture_of_other_formulas": [{"formula": "NpBr3", "space_group": "P6_3/m", "share_of_atoms": 0.333, "formation_energy_eV_per_atom": -1.952, "structure_is_from": "the Materials Project"}, {"formula": "NpCl3", "space_group": "P6_3/m", "share_of_atoms": 0.333, "formation_energy_eV_per_atom": -2.533, "structure_is_from": "the Materials Project"}, {"formula": "NpF3", "space_group": "P6_3cm", "share_of_atoms": 0.333, "formation_energy_eV_per_atom": -4.224, "structure_is_by_analogy": true}], "energy_above_that_mixture_meV_per_atom": 17}, "notes_on_the_results": {"notes": ["Through its 3 Br, 3 Cl and 3 F, Np shares faces with 6 Np.", "The strongest bonds, judged by their lengths, form layers, and the shortest contact between those is Br–Cl at 3.79 Å.", "The formation energy is relative to α-Np, solid Br₂, Cl₂ molecules and F₂ molecules.", "The magnetic order is undecided, since the lowest states are too close to rank with confidence.", "The band gap is indirect, from Γ to a point near k = (0, 0.18, 1.33). Both edges of the gap belong to the majority spin. The least direct gap within one spin lies at a point near k = (0.1, 0, 1.4). r²SCAN puts the filled 5f levels of neptunium too high and the empty ones too low, so the real gap may be much wider than r²SCAN's, as it was by 1.5 to 2 eV in our tests of three dioxides. Here k is in the reciprocal axes of the conventional cell."]}, "run_times": {"relaxation_and_ground_state": ["The learned potential PET-OMat, first guess at the structure, which DFT may not use (4 atoms): 8 s on 4 vCPUs (Intel Xeon).", "r²SCAN+rVV10 single point, 12 runs (spin-polarised): from 9 s (4 atoms, 64 k-points, light settings) to 42 s (4 atoms, 196 k-points, light settings) on 4 vCPUs (Intel Xeon), summing to 5.0 min.", "r²SCAN+rVV10 single point, 4 runs (spin-polarised, light settings): from 19 s (8 atoms, 128 k-points) to 47 s (16 atoms, 64 k-points) on 16 vCPUs (Intel Xeon), summing to 1.9 min.", "r²SCAN+rVV10 relaxation, 3 runs (spin-polarised): from 48 s (4 atoms, 108 k-points, 2 steps) to 2.8 min (8 atoms, 49 k-points, 12 steps) on 4 vCPUs, summing to 6.3 min.", "r²SCAN+rVV10 relaxation, 3 runs (spin-polarised, 2 steps): from 30 s (8 atoms, 64 k-points) to 44 s (4 atoms, 500 k-points) on 16 vCPUs (Intel Xeon), summing to 1.8 min.", "r²SCAN+rVV10 relaxation (16 atoms, 108 k-points, spin-polarised, 8 steps): 21 min on 32 vCPUs (Intel Xeon).", "r²SCAN+rVV10 relaxation, with its SCF unconverged (16 atoms, 108 k-points, spin-polarised): 4.0 min on 16 vCPUs (Intel Xeon).", "r²SCAN+rVV10 single point with band energies, 3 runs (4 atoms, spin-polarised): from 50 s (64 k-points, bands at 13 k-points) to 2.4 min (500 k-points, bands at 68 k-points) on 4 vCPUs (Intel Xeon), summing to 5.5 min.", "r²SCAN+rVV10+SOC single point with band energies (4 atoms, 64 k-points, bands at 13 k-points): 34 s on 4 vCPUs (AMD EPYC).", "r²SCAN+rVV10+SOC single point with band energies (4 atoms, 64 k-points, with a search for the band edges over many further k-points): 43 s on 16 vCPUs (Intel Xeon).", "Together these used 14 vCPU-hours."]}}